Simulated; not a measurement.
{"formula": "Ba3GeO5", "space_group": "I4/mcm", "property": "vacancy", "of": {"defect": "Ba vacancy", "charge": 0}, "method": {"name": "r²SCAN supercell, relaxed in a fixed cell", "program": "dft", "known_error": "In 25 pure metals the vacancy's energy was 0.3 eV from the measured one on average and up to 1.1 eV off, and five vacancies other than O's in compounds with a gap were 0.2 to 1.1 eV too low; no alloy or metallic compound was checked, and of magnetic compounds only two oxides, whose O vacancies were 0.3 and 0.9 eV too high."}, "notes": ["Only the neutral defect was calculated, though in a crystal with a gap a charged one may cost less.", "An element's sites are numbered in the order in which the structure lists them.", "The remaining notes are on the crystal's structure and ground state.", "The gap in r²SCAN is typically 20 to 30% too narrow, by our tests."], "structure": {"cell": {"a": 7.319, "c": 11.636}, "sites": [["Ba", "4a", 0, 0, 0.25], ["Ba", "8h", 0.1818, 0.6818, 0], ["Ge", "4b", 0, 0.5, 0.25], ["O", "4c", 0, 0, 0], ["O", "16l", 0.1348, 0.6348, 0.3424]], "relaxed_in": "r²SCAN", "starting_structure": "a calculated one from the Materials Project"}, "values": {"formation_energy_with_its_atom_put_in_its_element_eV": null, "element_as": null, "change_of_net_moment_muB": null}, "ground_state": {"method": "r²SCAN", "program": "dft", "energy_above_hull_meV_per_atom": 0, "magnetic_order": "none"}, "notes_on_the_results": {"notes": ["Its energy isn't settled. The electrons or holes that it frees crowd the bands of so small a supercell, which can make its energy far too high. In a supercell of 72 atoms that repeats every 10.4 Å, the calculation gave 6.29 eV for the vacancy on Ba2, against bcc Ba (space group Im-3m). That is after 1.40 eV was taken off, by an estimate, for electrons or holes that crowd the bands. The vacancy is set against the supercell relaxed without it, which lies 0.14 eV under the undistorted crystal. A lone vacancy's energy in this crystal may be very different, so nothing here counts as a value. A learned potential (PET-OMat) gave DFT its first guess. Seven further starting structures for DFT had a new bond between two of the vacancy's anions. One of those gave the lowest form, though those anions moved apart again. Its lead over the other forms may include the crystal's own gain."]}, "run_times": {"this_property": ["The learned potential PET-OMat, relaxations of a supercell with a vacancy (71 atoms, 2 defect positions): 59 s on 16 vCPUs (Intel Xeon).", "r²SCAN relaxation in a fixed cell, 17 runs (4 k-points): from 18 s (71 atoms, 5 steps) to 76 s (71 atoms, spin-polarised, 9 steps) on 16 vCPUs (AMD EPYC), summing to 12 min.", "r²SCAN single point, 22 runs: from 21 s (71 atoms, 4 k-points, spin-polarised) to 77 s (71 atoms, 3×3×3 k-mesh) on 16 vCPUs (AMD EPYC), summing to 13 min.", "r²SCAN single point, 4 runs: from 7 s (18 atoms, 16 k-points) to 40 s (71 atoms, 4 k-points) on 4 vCPUs (AMD EPYC), summing to 89 s.", "Together these used 7.1 vCPU-hours.", "Its runs, timed or not, include those on the perfect crystal, but not any shared ones behind its element's energy."]}}